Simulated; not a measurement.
{"formula": "Mg2Pd4Zn3", "space_group": "C2/m", "property": "orbital make-up of the electronic states", "method": {"name": "r²SCAN, with Löwdin's projections of the states", "program": "our DFT code", "known_error": "In our tests on 61 crystals, our DFT code and VASP agreed within 0.05 eV on a centre and 1 point on a share nine times in ten, but another choice of orbitals often changes a share by 10 to 60% of itself, and typically moves a centre by 0.1 eV, or by 0.3 for an early metal's d and 0.7 for a metal's p."}, "notes": ["Our DFT code projects the states on free atoms' orbitals, made orthogonal by Löwdin's method, and our own script averages over energy, so counts and shares are approximate.", "A shell's centre is the mean energy of the middle 80% of its filled states, over all its element's atoms, and its marks are the means around their 10% and 90% points. Its count includes its share of the bonds, so a formally empty shell has one too.", "In our tests against measurement (in arXiv:1505.05245 and arXiv:2007.11150), r²SCAN put the d states of Zn and Cd 1.6 to 3.2 eV too high.", "Energies are from the Fermi level, and states are counted down to −12 eV, or −17 for Zn 3d. A shell may have gaps between its marks, so its centre is a mean and needn't be a level. Weight in a distant band can pull a mark far out, and the centre too.", "Densities of states are of both spins, and are converged to about 5%, except beside narrow peaks and in dips. Those at the Fermi level are averaged over about 0.1 eV, so beside a steep edge they take in its tail."], "caution": "Some of these results are doubtful; see the notes after them.", "structure": {"cell": {"a": 7.863, "b": 4.157, "c": 8.169, "beta": 97.13}, "sites": [["Mg", "4i", 0.324, 0, 0.7801], ["Pd", "4i", 0.0158, 0, 0.3311], ["Pd", "4i", 0.3372, 0, 0.1091], ["Zn", "2a", 0, 0, 0], ["Zn", "4i", 0.3443, 0, 0.4369]], "relaxed_in": "r²SCAN", "starting_structure": "a calculated one from the Alexandria database"}, "values": {"filled_shells": {"Pd 4d": {"electrons_per_atom": 9.6, "centre_eV": -3.22, "lower_mark_eV": -4.9, "upper_mark_eV": -1.9}, "Zn 3d": {"electrons_per_atom": 10.0, "centre_eV": -7.43, "lower_mark_eV": -7.8, "upper_mark_eV": -6.9}}, "states_at_the_fermi_level_per_eV_per_atom": 0.27, "mean_states_per_eV_per_atom_in_ranges_from_the_fermi_level": {"−1.5 to 0 eV": 0.31, "−0.3 to 0 eV": 0.27, "0 to 0.3 eV": 0.27, "0 to 1.5 eV": 0.28}, "shares_at_the_fermi_level_percent": {"Pd 4d": 24, "Zn 3d": 1, "the rest": 75}, "states_at_the_fermi_level_per_eV_per_atom_of_its_element": {"Pd 4d": 0.14, "Zn 3d": 0.006}}, "ground_state": {"method": "r²SCAN", "program": "our DFT code", "energy_above_hull_meV_per_atom": 36, "magnetic_order": "none"}, "notes_on_the_results": {"notes": ["Within 1.5 eV of the Fermi level the density of states, per eV and atom and averaged over about 0.1 eV, is highest (0.38) at the lower end of that range. Within 1.5 eV of the Fermi level it is lowest (0.24) at +0.35 eV.", "The rest of the states lies in shells that aren't named, such as most elements' outer s, or in no orbital, as between the atoms. At the Fermi level it is so large that the named shells are a poor description. Most metals' empty p shells aren't projected on, so their neighbours' counts and shares take in part of that weight."]}, "run_times": {"this_property": ["Our DFT code, r²SCAN single point with density of states (9 atoms, 500 k-points, 2,592-point k-mesh for the density of states): 42 s on 16 vCPUs (AMD EPYC)."]}}